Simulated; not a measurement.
{"formula": "MgScRhO4", "space_group": "Imma", "property": "Seebeck coefficient against doping and temperature", "of": {"carriers": "holes"}, "method": {"name": "Boltzmann equation at a constant relaxation time, on HSE06's bands with spin–orbit coupling, as our own script fitted them to its levels and r²SCAN's", "program": "The DFT code and BoltzTraP2 26.3.1", "known_error": "In our only tests with gaps over 1 eV in r²SCAN, on three oxides and TiCoSb, whose gaps reach 2.2 eV, it fell short of all 14 measured coefficients, typically by a third."}, "notes": ["BoltzTraP2 interpolated the bands from 109 k-points that symmetry leaves distinct, and misses further points near the edges by about 1 meV.", "Each mass is that of one parabolic band with as many holes and the same conductivity or Seebeck coefficient.", "The values without an axis are for grains of all orientations side by side.", "While one sign of carrier conducts, the coefficient depends on how the relaxation time changes with energy, and not on its length. The second set of values has scattering in proportion to the density of states, which in doped crystals missed measurements by more, nearly always falling short, and sometimes had the wrong sign.", "Doping only moves the Fermi level in the static crystal's bands, which is crude at 10²¹ per cm³. Phonon drag and polarons are left out, and whether the crystal can be so doped or so heated isn't calculated.", "The remaining notes are on the crystal's structure and ground state.", "In our tests on compounds of Rh, Ir, Pd, Pt or Au with oxygen or a halogen, the gap in r²SCAN was typically 30 to 50% narrower than HSE06's, which may itself be too wide."], "caution": "Some of these results are doubtful; see the notes after them.", "values": {"net_doping_per_cm3": [1e+18, 1e+19, 1e+20, 1e+21], "seebeck_coefficient_microvolt_per_K": {"300 K": [563, 366, 180, 62], "600 K": [665, 467, 274, 119], "900 K": [730, 532, 336, 161]}, "seebeck_coefficient_with_scattering_by_density_of_states_microvolt_per_K": {"300 K": [507, 311, 133, 17], "600 K": [597, 400, 207, 46], "900 K": [652, 454, 258, 80]}, "seebeck_coefficient_by_axis_microvolt_per_K": {"a": {"300 K": [559, 362, 175, 53], "600 K": [653, 456, 262, 106], "900 K": [717, 518, 323, 150]}, "b": {"300 K": [566, 368, 183, 65], "600 K": [668, 470, 278, 120], "900 K": [732, 534, 338, 161]}, "c": {"300 K": [564, 367, 182, 65], "600 K": [668, 471, 278, 126], "900 K": [736, 538, 342, 168]}}, "conductivity_over_relaxation_time_1e18_per_ohm_m_s": {"300 K": [0.016, 0.16, 1.5, 13], "600 K": [0.014, 0.14, 1.4, 12], "900 K": [0.012, 0.12, 1.2, 10]}, "conductivity_over_relaxation_time_by_axis_1e18_per_ohm_m_s": {"a": {"300 K": [0.012, 0.12, 1.2, 8.7], "600 K": [0.01, 0.1, 1.0, 7.9], "900 K": [0.0082, 0.082, 0.8, 6.6]}, "b": {"300 K": [0.018, 0.18, 1.8, 16], "600 K": [0.017, 0.17, 1.7, 15], "900 K": [0.015, 0.15, 1.4, 13]}, "c": {"300 K": [0.017, 0.17, 1.6, 14], "600 K": [0.015, 0.15, 1.5, 13], "900 K": [0.013, 0.13, 1.3, 12]}}, "fermi_level_below_the_valence_band_top_eV": {"300 K": [-0.1, -0.04, 0.03, 0.18], "600 K": [-0.27, -0.15, -0.02, 0.16], "900 K": [-0.46, -0.28, -0.1, 0.12]}, "conductivity_mass_in_electron_masses": {"300 K": [1.8, 1.8, 1.8, 2.2], "600 K": [2.0, 2.0, 2.0, 2.3], "900 K": [2.3, 2.3, 2.4, 2.7]}, "seebeck_mass_in_electron_masses": {"300 K": [1.7, 1.7, 1.7, 2.1], "600 K": [1.9, 1.9, 1.9, 2.2], "900 K": [2.1, 2.1, 2.1, 2.3]}, "highest_power_factor_over_relaxation_time_1e10_W_per_m_K2_s": {"300 K": 5.3, "600 K": 17, "900 K": 27}, "doping_at_that_power_factor_per_cm3": {"300 K": 2e+20, "600 K": 1e+21, "900 K": 1e+21}, "seebeck_coefficient_at_that_power_factor_microvolt_per_K": {"300 K": 135, "600 K": 119, "900 K": 161}, "gap_of_these_bands_eV": 2.88}, "structure": {"cell": {"a": 6.171, "b": 6.168, "c": 8.376}, "sites": [["Mg", "4e", 0, 0.25, 0.6334], ["Sc", "4c", 0.25, 0.25, 0.25], ["Rh", "4a", 0, 0, 0], ["O", "8h", 0, 0.0215, 0.2471], ["O", "8i", 0.2249, 0.25, 0.9969]], "relaxed_in": "r²SCAN", "starting_structure": "a calculated one from the Alexandria database"}, "ground_state": {"method": "r²SCAN", "program": "dft", "energy_above_hull_meV_per_atom": 9, "magnetic_order": "none"}, "notes_on_the_results": {"notes": ["The bands are r²SCAN's, corrected by a fit to HSE06's own levels at 38 k-points. Near the edges the fit misses a point that is left out of it by about 2 meV, on average.", "The bands have a gap of 2.88 eV, against a gap of 1.39 eV in r²SCAN with spin–orbit coupling.", "Within 0.3 eV of their top, the valence bands have maxima at the zone-boundary point k = (0, 0, 1) (one valley) and at the zone-boundary point k = (0, 0, 1) (one valley, 0.22 eV lower). Here k is in the reciprocal axes of the conventional cell. Valleys with a barrier of under 15 meV between them count as one.", "The highest power factor is sought among the dopings of 10¹⁷ to 10²¹ per cm³ that give the coefficient the carriers' own sign, and leave the Fermi level within 0.5 eV of the gap. At 600 and 900 K it is still rising at one of those limits."]}, "run_times": {"this_property": ["r²SCAN+SOC single point with band energies, 4 runs (14 atoms, 4×4×4 k-mesh): from 9 s (bands at 8 k-points) to 21 s (bands at 94 k-points) on 16 vCPUs (AMD EPYC), summing to 61 s.", "Gaussian-process model of a hybrid's correction to the bands, 3 runs: 2 s each on 4 vCPUs (AMD EPYC), summing to 6 s.", "HSE06+SOC single point with band energies, 2 runs (14 atoms, 3×3×3 k-mesh, light settings): 70 s (bands at 18 k-points) and 80 s (bands at 12 k-points) on 16 vCPUs (AMD EPYC).", "BoltzTraP2, band interpolation and Boltzmann transport (14 atoms, 10 bands, 109 irreducible k-points): 8 s on 4 vCPUs (AMD EPYC).", "BoltzTraP2, band interpolation and search for valleys (14 atoms, 10 bands, 109 irreducible k-points): 2 s on 4 vCPUs (AMD EPYC).", "Together these used 57 vCPU-minutes."]}}